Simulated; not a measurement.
{"formula": "PbO", "space_group": "I4/m", "property": "orbital make-up of the electronic states", "method": {"name": "r²SCAN+rVV10, with Löwdin's projections of the states", "program": "our DFT code", "known_error": "In our tests on 61 crystals, our DFT code and VASP agreed within 0.05 eV on a centre and 1 point on a share nine times in ten, but another choice of orbitals often changes a share by 10 to 60% of itself, and typically moves a centre by 0.1 eV, or by 0.3 for an early metal's d and 0.7 for a metal's p."}, "notes": ["Our DFT code projects the states on free atoms' orbitals, made orthogonal by Löwdin's method, and our own script averages over energy, so counts and shares are approximate.", "A shell's centre is the mean energy of the middle 80% of its filled states, over all its element's atoms, and its marks are the means around their 10% and 90% points. Its count includes its share of the bonds, so a formally empty shell has one too.", "What a shell has below the lowest energy that is counted, as in the 2s bands of N, O and F, is left out, so its count can be short.", "Energies are from the valence-band top, and states are counted down to −12 eV, or −17 for Pb 6s. A shell may have gaps between its marks, so its centre is a mean and needn't be a level. Weight in a distant band can pull a mark far out, and the centre too.", "The shares of the highest filled and the lowest empty state are means over any states that are degenerate with them. Those within 0.3 eV can differ, since a flatter band nearby can outweigh that state.", "The rest of the states lies in shells that aren't named, such as most elements' outer s, or in no orbital, as between the atoms.", "These states are calculated without spin–orbit coupling, which would split Pb 6p.", "The remaining notes are on the crystal's structure and ground state.", "The gap in r²SCAN+rVV10 is typically 20 to 30% too narrow, by our tests."], "caution": "The crystal's structure or ground state is in some doubt; see the notes after the results.", "values": {"filled_shells": {"Pb 6s": {"electrons_per_atom": 1.7, "centre_eV": -6.25, "lower_mark_eV": -8.2, "upper_mark_eV": -1.0}, "Pb 6p": {"electrons_per_atom": 1.2, "centre_eV": -2.76, "lower_mark_eV": -5.3, "upper_mark_eV": -0.9}, "O 2p": {"electrons_per_atom": 4.9, "centre_eV": -2.6, "lower_mark_eV": -5.9, "upper_mark_eV": -1.1}}, "shares_within_0.3_eV_of_the_valence_band_top_percent": {"O 2p": 52, "Pb 6s": 26, "Pb 6p": 21, "the rest": 1}, "shares_within_0.3_eV_of_the_conduction_band_bottom_percent": {"Pb 6p": 70, "O 2p": 9, "Pb 6s": 6, "the rest": 14}, "shares_of_the_highest_filled_state_percent": {"O 2p": 58, "Pb 6s": 23, "Pb 6p": 17, "the rest": 2}, "shares_of_the_lowest_empty_state_percent": {"Pb 6p": 73, "Pb 6s": 7, "O 2p": 6, "the rest": 14}}, "structure": {"cell": {"a": 10.194, "c": 3.454}, "sites": [["Pb", "8h", 0.066, 0.2575, 0], ["O", "8h", 0.1295, 0.6437, 0]], "relaxed_in": "r²SCAN+rVV10", "starting_structure": "a calculated one from the Alexandria database"}, "ground_state": {"method": "r²SCAN+rVV10", "program": "our DFT code", "energy_above_hull_meV_per_atom": 124, "magnetic_order": "none"}, "notes_on_the_results": {"notes": ["The remaining notes are on the crystal's structure and ground state.", "The crystal lies 124 meV per atom above another structure of this formula, a measured one (COD 9012701) in space group P4/nmm."]}, "run_times": {"this_property": ["Our DFT code, r²SCAN+rVV10 single point with density of states (8 atoms, 8×8×8 k-mesh, 17×17×17 k-mesh for the density of states): 36 s on 16 vCPUs (AMD EPYC)."]}}